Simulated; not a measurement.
{"formula": "CaZrCu2", "space_group": "P4/mmm", "property": "magnetic ordering temperature, exchange couplings and magnons", "method": {"name": "r²SCAN linear response, with a classical Monte Carlo", "program": "The DFT code and UppASD 6.0.2"}, "notes": ["The spins are turned slightly, with all the electrons free to relax, and the energy is mapped on E = −Σ J e·e over pairs of unit vectors, so a positive J favours parallel spins.", "The Curie–Weiss temperature is much rougher than an ordering temperature, and can have the wrong sign where couplings compete.", "A coupling's neighbours are the number of such pairs that an atom of its first site has, on average."], "caution": "Some of these results are doubtful; see the notes after them.", "values": {"neel_temperature_K": 45, "mean_field_temperature_K": 84, "curie_weiss_temperature_K": 77, "model_keeps_the_order": true, "magnon_bandwidth_meV": 137, "fastest_magnon_speed_km_per_s": 4.8, "mean_spins_with_what_they_induce_μB": {"Zr": 0.43}, "chief_couplings": [{"pair": "Zr–Zr", "distance_Å": 3.36, "neighbours": 4, "spins": "parallel", "J_meV": 3.27}, {"pair": "Zr–Zr", "distance_Å": 4.76, "neighbours": 4, "spins": "parallel", "J_meV": 2.15}, {"pair": "Zr–Zr", "distance_Å": 6.73, "neighbours": 4, "spins": "parallel", "J_meV": 0.61}, {"pair": "Zr–Zr", "distance_Å": 7.52, "neighbours": 8, "spins": "parallel", "J_meV": -0.1}, {"pair": "Zr–Zr", "distance_Å": 8.4, "neighbours": 8, "spins": "opposed", "J_meV": -0.12}, {"pair": "Zr–Zr", "distance_Å": 10.09, "neighbours": 4, "spins": "parallel", "J_meV": -0.36}]}, "structure": {"cell": {"a": 3.363, "c": 6.919}, "sites": [["Ca", "1a", 0, 0, 0], ["Zr", "1b", 0, 0, 0.5], ["Cu", "2h", 0.5, 0.5, 0.2993]], "relaxed_in": "r²SCAN", "starting_structure": "a calculated one from the Alexandria database"}, "ground_state": {"method": "r²SCAN", "program": "dft", "energy_above_hull_meV_per_atom": 77, "magnetic_order": "antiferromagnetic", "kind_of_order_is_decided_in_this_method": false}, "notes_on_the_results": {"notes": ["No d or f shell in it has a moment of over 0.25 μB, so the model takes the atoms with the largest moments for its spins. Such moments needn't act as rigid spins, so its temperatures may be far off.", "In this calculation it is a metal.", "All of one atom's couplings add up to: Zr +21.7 meV. In such a sum each counts as positive where it favours this order. The model fades them out between 12 and 24 Å, and each sum is of the faded ones, though the chief couplings are given whole. In the model, parallel spins lie 0.90 meV per spin above this order, with the structure held.", "In the model this order is stable against every small turn, so no spiral, canting or other order lies lower. But the DFT code, with all the couplings that its k-mesh gives and none faded out, warned that the order is unstable. So it is doubtful that the order holds, though the model keeps it.", "Moments this small change their size as they turn, which the model leaves out, so the temperatures may be wrong by a factor of two or more.", "The magnons are from linear spin-wave theory without anisotropy. The long waves' speed in the slowest direction couldn't be settled. The higher magnons would be broadened by the electrons' spin flips. The model holds these small moments at a fixed size, so its magnons may be far off.", "The response is on a k-mesh of 648 points, with a smearing of 0.1 eV.", "A metal's distant couplings converge slowly. In our test on 142 metals of up to 16 atoms, by the force theorem, a k-mesh 1.5 times as fine, with the couplings faded out by 36 Å, changed the mean-field temperature by a median 1%. It changed those stiffnesses and magnon speeds that we would give as values by a median 3%, and one in ten by over 14%, and it reversed the order's stability against small turns in 9 of the metals.", "The remaining notes are on the crystal's structure and ground state.", "The magnetic order is undecided, since the lowest states are too close to rank with confidence. DFT often gives a metal weak moments that the real one lacks, so this one's may not be real."]}, "run_times": {"this_property": ["r²SCAN single point (8 atoms, 98 k-points, spin-polarised, light settings): 6 s on 4 vCPUs (Intel Xeon).", "r²SCAN single point with exchange couplings (8 atoms, 648 k-points, spin-polarised): 11 min on 8 vCPUs (Intel Xeon).", "UppASD, classical Heisenberg Monte Carlo temperature scan with the model's ground state and spin waves (2 spins and 726 couplings per cell, supercells of some thousands of spins): 11 min on 2 vCPUs (AMD EPYC).", "Together these used 1.8 vCPU-hours."]}}